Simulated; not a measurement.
{"formula": "Cs3Al2Sb3", "space_group": "P2_1/m", "property": "point defect", "of": {"defect": "interstitial Al"}, "method": {"name": "HSE06 supercell at one k-point, with the atoms held where r²SCAN+rVV10 left them after a search in PBEsol, and corrected for its size", "program": "VASP 6.6.1, with our DFT code for the band gap and the permittivities, and pydefect 0.10.1 for the correction"}, "notes": ["Charges from +3 to −1 were calculated, in a supercell of 48 atoms whose images lie 10.7 Å apart. There, at one mean-value k-point, away from Γ, VASP relaxed 15 defect structures with PBEsol, and then, with r²SCAN+rVV10, the best at each charge that the defect held. A relaxation stops, often at its first step in the second functional, once it is predicted to gain under 4 meV more in the first or 8 meV in the second, and that gain is counted. One that runs out of steps may have up to 50 meV left. The size correction (after Kumagai and Oba) uses a static permittivity of 9.7 to 15.3 by axis.", "Each charge's spin was chosen at a k-point that splits degenerate levels, and in PBEsol unless another came close there, so a higher one may be the true one. Only its likeliest places were calculated, so a lower one may have been missed. Only the nearest neighbours are listed, so longer bonds may be left out.", "The remaining notes are on the crystal's structure and ground state.", "Without spin–orbit coupling, a narrow gap in r²SCAN+rVV10 of a compound of Sb, Te, Hg or Tl can be too wide as well as too narrow."], "caution": "Some of these results are doubtful; see the notes after them.", "values": {"host_band_gap_eV": 1.26, "stable_charges": [2, 1, 0], "transition_levels": [{"charges": "+2/+1", "above_valence_band_eV": 0.12, "below_conduction_band_eV": 1.14}, {"charges": "+1/0", "above_valence_band_eV": 1.04, "below_conduction_band_eV": 0.22}]}, "structure": {"cell": {"a": 8.562, "b": 6.374, "c": 11.609, "beta": 109.52}, "sites": [["Cs", "2e", 0.0352, 0.25, 0.1455], ["Cs", "2e", 0.3499, 0.25, 0.9416], ["Cs", "2e", 0.9632, 0.25, 0.5973], ["Al", "4f", 0.4886, 0.4992, 0.3476], ["Sb", "2e", 0.3171, 0.25, 0.4629], ["Sb", "2e", 0.6812, 0.25, 0.2682], ["Sb", "2e", 0.718, 0.25, 0.8219]], "relaxed_in": "r²SCAN+rVV10", "starting_structure": "a guess, made by putting other elements into another crystal's structure, and relaxing or resizing it with learned potentials"}, "ground_state": {"method": "r²SCAN+rVV10", "program": "our DFT code", "energy_above_hull_meV_per_atom": 0, "magnetic_order": "none"}, "notes_on_the_results": {"notes": ["VASP then ran HSE06 on five of the defect's structures and on the perfect cell, with the atoms held. Those are the states that were stable in r²SCAN or might become so, and the hybrid hasn't tested any other charge. The valence-band top is the perfect cell's highest level, moved by r²SCAN's step from its k-point to the true top, and the gap of 1.3 eV is HSE06's by our DFT code. These values leave out spin–orbit coupling, which narrows the ground state's gap by 0.02 eV.", "As the Fermi level rises through the gap, the defect's charge goes from +2 to +1, then 0. (+2/+1) lies 0.12 eV above the valence-band top and 1.14 eV below the conduction-band bottom. (+1/0) lies 1.04 eV above the valence-band top and 0.22 eV below the conduction-band bottom. No negative state was found to be stable in the gap (though the crossing (0/−1) lies only 0.24 eV inside the conduction band).", "Counting from the valence-band top, the study from r²SCAN+rVV10's energies, in the same gap, has (+2/+1) at 0.19 eV; (+1/0) at 0.91 eV.", "At a charge of +2, with one unpaired electron, it has 3 Sb at 2.64 to 2.90 Å and 2 Al at 2.90 Å, and one Cs atom has moved 1.1 Å away from it. At a charge of +1, it has 2 Sb at 2.69 to 2.97 Å and 2 Al at 2.94 to 3.10 Å, and one Cs atom has moved 1.3 Å away from it. At a charge of 0, with one unpaired electron and 35% of the atoms' spin on one Al, it has 2 Sb at 2.76 to 3.09 Å and 2 Al at 2.81 to 2.93 Å, and one Cs atom has moved 1.3 Å away from it.", "That near the valence-band top, and at so high a charge, (+2/+1) may not lie in the gap at all, given the error of the correction for the cell's size."], "on_the_method": {"known_error": "This sort of defect wasn't checked systematically, but donors' levels deeper than 0.1 eV were 0.3 eV from measured ones on average, and anion vacancies' 0.5 eV."}}, "run_times": {"this_property": ["Our DFT code, r²SCAN single point (16 atoms, 18 k-points): 5 s on 4 vCPUs (AMD EPYC).", "Our DFT code, r²SCAN single point (16 atoms, 72 k-points): 6 s on 16 vCPUs (AMD EPYC).", "Our DFT code, r²SCAN single point with band energies, 2 runs (16 atoms, 18 k-points): 6 s (bands at 27 k-points) and 8 s (bands at 56 k-points) on 16 vCPUs (AMD EPYC).", "Our DFT code, r²SCAN single point with band energies (16 atoms, 36 k-points, bands at 4 k-points): 10 s on 4 vCPUs (AMD EPYC).", "Our DFT code, HSE06 single point with band energies (16 atoms, 24 k-points, bands at 4 k-points): 1.8 min on 32 vCPUs (AMD EPYC).", "Our DFT code, r²SCAN DFPT Γ-point phonons, permittivity and Born charges with their ground state (16 atoms, 36 k-points, further k-points of its own for the field's response): 71 s on 16 vCPUs (AMD EPYC).", "pydefect, finite-size charge corrections, 20 runs: 1 to 3 s each on 4 vCPUs (AMD EPYC), summing to 37 s.", "Its runs, timed or not, include those on the perfect crystal, and the semilocal search for the defect's structures."]}}